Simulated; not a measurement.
{"formula": "Fr3Pu2Cl8", "space_group": "P-1", "property": "electric field gradients and quadrupole couplings", "method": {"name": "r²SCAN+U (U = 1 eV on Pu)", "program": "dft", "known_error": "In our tests on 74 crystals, none a known magnet or with a U, 83 quadrupole couplings lay typically 10% from the measured ones, but small ones can be far off, and in four salts with nearly degenerate d orbitals Fe's Mössbauer splittings were mostly 1.6 to 3 times too large."}, "notes": ["The gradients are for atoms at rest. Vzz is the tensor's principal value of largest size. A coupling is the size of eQVzz/h, for the isotope's tabulated quadrupole moment Q (Stone, IAEA, INDC(NDS)-0833, 2021). A site's number counts its element's sites in the structure's order.", "Spin–orbit coupling is left out, which can move the gradients at and beside Pu. In our tests it moved some heavy elements' by next to nothing, and Bi's in Bi₂Se₃ by over half.", "We haven't compared a gradient at Fr1 and Fr2 with measurement, so the known error doesn't cover it.", "The gradients are those of the magnetic state, whose order, uneven filling of the orbitals or slight distortion can give a site a gradient or an asymmetry that the structure's symmetry forbids. Where it makes a site's atoms differ, the largest is given. An NQR line leaves out the hyperfine field of that order, which would split it.", "The remaining notes are on the crystal's structure and ground state.", "Nearly all the compounds of Fr from which the hull is built are copies of like elements' compounds, so a missing competing phase is likelier than usual.", "r²SCAN+U can choose the wrong magnetic order, or give one to a crystal that really has none."], "caution": "Some of these results are doubtful; see the notes after them.", "structure": {"cell": {"a": 7.1, "b": 8.264, "c": 10.395, "alpha": 111.15, "beta": 91.01, "gamma": 110.98}, "sites": [["Fr", "1a", 0, 0, 0], ["Fr", "2i", 0.4669, 0.8588, 0.2248], ["Pu", "2i", 0.2362, 0.4764, 0.6148], ["Cl", "2i", 0.0217, 0.714, 0.6514], ["Cl", "2i", 0.0648, 0.2499, 0.7562], ["Cl", "2i", 0.4938, 0.2841, 0.5039], ["Cl", "2i", 0.477, 0.7469, 0.8668]], "relaxed_in": "r²SCAN+U (U = 1 eV on Pu)", "starting_structure": "a guess, made by putting other elements into another crystal's structure, with its cell estimated from like compounds, by learned potentials and a fit to DFT's volumes"}, "values": {"sites": {"Fr1": {"Vzz_1e21_V_per_m2": -15.7, "asymmetry": 0.82}, "Fr2": {"Vzz_1e21_V_per_m2": -8.46, "asymmetry": 0.72}, "Pu": {"Vzz_1e21_V_per_m2": null}, "Cl1": {"Vzz_1e21_V_per_m2": -2.33, "asymmetry": 0.54, "Vzz_axis": "at 90° to its shortest bond (to Pu)", "isotope": "35Cl", "quadrupole_coupling_size_MHz": 4.61, "highest_NQR_line_MHz": 2.41}, "Cl2": {"Vzz_1e21_V_per_m2": 3.18, "asymmetry": 0.92, "Vzz_axis": "towards a neighbouring Pu", "isotope": "35Cl", "quadrupole_coupling_size_MHz": 6.28, "highest_NQR_line_MHz": 3.56}, "Cl3": {"Vzz_1e21_V_per_m2": -2.99, "asymmetry": 0.61, "Vzz_axis": "at 88° to its shortest bond (to Pu)", "isotope": "35Cl", "quadrupole_coupling_size_MHz": 5.9, "highest_NQR_line_MHz": 3.13}, "Cl4": {"Vzz_1e21_V_per_m2": 2.59, "asymmetry": 0.35, "Vzz_axis": "towards a neighbouring Pu", "isotope": "35Cl", "quadrupole_coupling_size_MHz": 5.12, "highest_NQR_line_MHz": 2.61}}}, "ground_state": {"method": "r²SCAN+U", "program": "dft", "energy_above_hull_meV_per_atom": 15, "magnetic_order": "ferromagnetic", "kind_of_order_is_decided_in_this_method": false}, "notes_on_the_results": {"notes": ["In 10²¹ V/m², Vzz comes out as +14.3 (asymmetry 0.57) at Pu. That isn't given as a value, since the f shell may be partly filled, and this calculation can't be relied on for which of its orbitals are filled.", "By Löwdin's projections, Cl2's p orbital along the axis of Vzz holds 1.83 electrons, and the two across it 1.89 each on average; Cl3's p orbital along the axis of Vzz holds 1.88 electrons, and the two across it 1.82 each on average; Cl4's p orbital along the axis of Vzz holds 1.83 electrons, and the two across it 1.90 each on average. These counts move charge from anions to cations, so they compare only between sites with like neighbours, and to about 0.03 electron. In our tests an imbalance of under 0.2 electron followed the gradient poorly.", "Where the asymmetry is near 1, Vzz's sign and axis say little.", "The remaining notes are on the crystal's structure and ground state.", "The ground state's moments on plutonium are the spins alone, without the orbital moments that spin–orbit coupling brings. The real moments on plutonium, and their order, may be quite different, or they may vanish.", "The magnetic order is undecided, since the lowest states are too close to rank with confidence.", "The electrons with a U may settle in several states, and this is the lowest that a search found in this cell."]}, "run_times": {"this_property": ["r²SCAN+U single point with electric field gradients (13 atoms, 100 k-points, spin-polarised): 59 s on 16 vCPUs (AMD EPYC).", "r²SCAN+U single point (13 atoms, 100 k-points, spin-polarised): 2.6 min on 16 vCPUs (Intel Xeon).", "Together these used 57 vCPU-minutes."]}}